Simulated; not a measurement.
{"formula": "Ba14SrPt", "space_group": "Amm2", "property": "a calculation that gave no result", "of": {"calculation": "a calculation of field gradients", "settings": {"element": "Pt", "spin_orbit": false}}, "method": {"name": "a calculation of field gradients, for the crystal as relaxed in r²SCAN", "program": "dft"}, "notes": ["The remaining notes are on the crystal's structure and ground state.", "r²SCAN can give a metal moments that are too large, or that the real one lacks, and can choose the wrong order."], "caution": "The crystal's structure or ground state is in some doubt; see the notes after the results.", "structure": {"cell": {"a": 12.116, "b": 11.086, "c": 14.506}, "sites": [["Ba", "2a", 0, 0, 0], ["Ba", "2a", 0, 0, 0.4688], ["Ba", "4c", 0.2334, 0, 0.2352], ["Ba", "4c", 0.2846, 0, 0.8031], ["Ba", "4d", 0, 0.2133, 0.7324], ["Ba", "4e", 0.5, 0.236, 0.274], ["Ba", "8f", 0.3165, 0.1793, 0.5343], ["Sr", "2b", 0.5, 0, 0.032], ["Pt", "2b", 0.5, 0, 0.6642]], "relaxed_in": "r²SCAN", "starting_structure": "a calculated one from the Alexandria database"}, "ground_state": {"method": "r²SCAN", "program": "dft", "energy_above_hull_meV_per_atom": 73, "magnetic_order": "ferrimagnetic", "kind_of_order_is_decided_in_this_method": false}, "notes_on_the_results": {"notes": ["It was stopped before it finished.", "The remaining notes are on the crystal's structure and ground state.", "Started from a learned potential's guess instead, DFT relaxes the crystal into another form, with space group Cm and 63.97 Å³ per atom, which is 26 meV per atom lower, and which the energy above the hull doesn't count.", "Relaxing the crystal in its magnetic order failed or led to another order, so its structure is not its own minimum."]}, "run_times": {"this_calculation": ["r²SCAN single point with electric field gradients, with its SCF unconverged (32 atoms, 75 k-points, spin-polarised, 800 eV cutoff): 95 min on 32 vCPUs (Intel Xeon).", "r²SCAN single point with electric field gradients, unfinished (32 atoms, 75 k-points, spin-polarised, 800 eV cutoff): 5.0 h on 32 vCPUs (Intel Xeon).", "Together these used 211 vCPU-hours."]}}